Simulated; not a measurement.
{"formula": "KAuS", "space_group": "Cmcm", "property": "electronic permittivity and Born charges", "method": {"name": "HSE06 perturbation theory, with the ions held, on the structure from r²SCAN+rVV10", "program": "dft", "known_error": "In our tests of HSE06 on 19 crystals without moments, the electronic permittivity was typically 2% from the measured one, and at worst 35% too low."}, "notes": ["The indices and the reflectance, at normal incidence, hold well below the gap and above the vibrations, and the polarisability is by Clausius and Mossotti's relation. A single permittivity is a mean over directions, and the single index and the reflectance follow from the mean electronic permittivity. The principal indices are listed lowest first, and the birefringence is their spread.", "Tensors have x along a and y in the plane of a and b, and a Born tensor is that of the atom at its site's listed position, with a row for each direction of the field.", "The structure's stability wasn't tested in HSE06.", "The values leave out spin–orbit coupling.", "The remaining notes are on the crystal's structure and ground state.", "The gap in r²SCAN+rVV10 is typically 20 to 30% too narrow, by our tests.", "With spin–orbit coupling a gap in r²SCAN+rVV10 is usually too narrow, so it needn't be nearer the real one than the gap without."], "caution": "The crystal's structure or ground state is in some doubt; see the notes after the results.", "structure": {"cell": {"a": 6.237, "b": 7.841, "c": 6.446}, "sites": [["K", "4c", 0, 0.3723, 0.25], ["Au", "4a", 0, 0, 0], ["S", "4c", 0, 0.7872, 0.25]], "relaxed_in": "r²SCAN+rVV10", "starting_structure": "a measured one from the Crystallography Open Database"}, "values": {"electronic_permittivity": 4.32, "refractive_index": 2.08, "principal_refractive_indices": [1.84, 2.046, 2.318], "birefringence": 0.478, "reflectance_below_the_gap": 0.123, "electronic_polarisability_Å3_per_formula_unit": 9.88, "electronic_permittivity_tensor": [[3.39, 0, 0], [0, 4.19, 0], [0, 0, 5.37]], "born_charges_e": [{"site": "K", "mean": 1.26, "tensor": [[1.32, 0, 0], [0, 1.3, 0], [0, 0, 1.17]]}, {"site": "Au", "mean": 0.18, "tensor": [[-0.46, 0, 0], [0, 0.34, -0.6], [0, -1.07, 0.66]]}, {"site": "S", "mean": -1.44, "tensor": [[-0.86, 0, 0], [0, -1.64, 0], [0, 0, -1.83]]}]}, "ground_state": {"method": "r²SCAN+rVV10", "program": "dft", "energy_above_hull_meV_per_atom": 0, "magnetic_order": "none"}, "notes_on_the_results": {"notes": ["The remaining notes are on the crystal's structure and ground state.", "Only estimates put some other structures of this formula higher, so one may still be lower. They rest partly on a stored DFT result in the DFT code's r²SCAN, shifted by a fit to the scale of the DFT code's r²SCAN+rVV10, and partly on a structure that a learned potential relaxed, and DFT didn't."]}, "run_times": {"this_property": ["HSE06 single point (6 atoms, 32 k-points): 8 s on 16 vCPUs (AMD EPYC).", "HSE06 DFPT permittivity and Born charges with their ground state (6 atoms, 32 k-points, further k-points of its own for the field's response): 34 s on 16 vCPUs (AMD EPYC).", "Together these used 11 vCPU-minutes."]}}